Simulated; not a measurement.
{"formula": "ZrPtZn11", "space_group": "C2/m", "property": "electric field gradients and quadrupole couplings", "method": {"name": "r²SCAN", "program": "dft", "known_error": "These runs use's own PAW data, which differ from the ground state's."}, "notes": ["The gradients are for atoms at rest. Vzz is the tensor's principal value of largest size. A coupling is the size of eQVzz/h, for the isotope's tabulated quadrupole moment Q (Stone, IAEA, INDC(NDS)-0833, 2021). A site's number counts its element's sites in the structure's order.", "Spin–orbit coupling is left out, which can move the gradients at and beside Pt. In our tests it moved some heavy elements' by next to nothing, and Bi's in Bi₂Se₃ by over half.", "At Zr, Zn1, Zn2, Zn3 and Zn4, a coarser mesh of k-points may change the gradient by up to a quarter, or by 0.04 × 10²¹ V/m² where it is small.", "We haven't compared a gradient at Pt with measurement, so the known error doesn't cover it."], "caution": "Some of these results are doubtful; see the notes after them.", "values": {"sites": {"Zr": {"Vzz_1e21_V_per_m2": -1.81, "asymmetry": 0.39, "isotope": "91Zr", "quadrupole_coupling_size_MHz": 7.7, "highest_NQR_line_MHz": 2.24}, "Pt": {"Vzz_1e21_V_per_m2": -4.34, "asymmetry": 0.46, "Vzz_axis": "at 80° to its shortest bond (to Zn)"}, "Zn1": {"Vzz_1e21_V_per_m2": -6.46, "asymmetry": 0.64, "isotope": "67Zn", "quadrupole_coupling_size_MHz": 19.1, "highest_NQR_line_MHz": 5.35}, "Zn2": {"Vzz_1e21_V_per_m2": -1.66, "asymmetry": 0.92, "isotope": "67Zn", "quadrupole_coupling_size_MHz": 4.88, "highest_NQR_line_MHz": 1.31}, "Zn3": {"Vzz_1e21_V_per_m2": -3.75, "asymmetry": 0.89, "isotope": "67Zn", "quadrupole_coupling_size_MHz": 11.1, "highest_NQR_line_MHz": 2.98}, "Zn4": {"Vzz_1e21_V_per_m2": 4.16, "asymmetry": 0.62, "isotope": "67Zn", "quadrupole_coupling_size_MHz": 12.3, "highest_NQR_line_MHz": 3.45}}}, "structure": {"cell": {"a": 5.083, "b": 12.3, "c": 6.626, "beta": 112.02}, "sites": [["Zr", "2a", 0, 0, 0], ["Pt", "2c", 0, 0, 0.5], ["Zn", "2d", 0, 0.5, 0.5], ["Zn", "4e", 0.25, 0.25, 0], ["Zn", "8j", 0.0989, 0.3937, 0.2092], ["Zn", "8j", 0.1675, 0.1752, 0.3503]], "relaxed_in": "r²SCAN", "starting_structure": "a calculated one from the Alexandria database"}, "ground_state": {"method": "r²SCAN", "program": "dft", "energy_above_hull_meV_per_atom": 23, "magnetic_order": "none"}, "notes_on_the_results": {"notes": ["At Pt, a coarser mesh of k-points changes the gradient by 7%.", "By Löwdin's projections in the DFT code, Pt's d orbitals hold 9.35 electrons, and dxy + dx²−y² − (dxz + dyz)/2 − dz² is +0.02, with z along the axis of Vzz. These counts move charge from anions to cations, so they compare only between sites with like neighbours, and to about 0.03 electron. A positive imbalance makes Vzz more positive, but uneven p orbitals, which aren't counted, often outweigh it.", "The gradient at Pt is what is left of large parts that cancel.", "Where the asymmetry is near 1, Vzz's sign and axis say little."]}, "run_times": {"this_property": ["r²SCAN single point with electric field gradients (13 atoms, 1,120 k-points): 29 s on 16 vCPUs (Intel Xeon).", "r²SCAN single point with electric field gradients on a coarser k-mesh as a check (13 atoms, 450 k-points): 51 s on 4 vCPUs (Intel Xeon).", "r²SCAN single point (13 atoms, 450 k-points): 25 s on 16 vCPUs (AMD EPYC).", "Together these used 18 vCPU-minutes."]}}